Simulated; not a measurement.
{"formula": "YMoO4", "space_group": "C2/c", "property": "dielectric response", "method": {"name": "PBEsol+U (U = 4.38 eV on Mo) perturbation theory, at 0 K, in its magnetic order and averaged over that order's domains", "program": "dft", "known_error": "In our tests of PBEsol on magnetic insulators, nearly all with a U, the electronic permittivity was typically 17% above the measured one (17 crystals, whose mean errors ran from 5 to 40%), and the static one typically 15% off, mostly too high, and at worst by about 43% (19, many measured at room temperature), but no tested crystal had a moment on a 4d or 5d metal."}, "notes": ["The indices and the reflectance, at normal incidence, hold well below the gap and above the vibrations, and the polarisability is by Clausius and Mossotti's relation. A single permittivity is a mean over directions, and the single index and the reflectance follow from the mean electronic permittivity. The principal indices are listed lowest first, and the birefringence is their spread.", "Tensors have x along a and y in the plane of a and b, and a Born tensor is that of the atom at its site's listed position, with a row for each direction of the field. An element's sites are numbered in the structure's order.", "The listed frequencies are harmonic, at Γ and transverse, with each degenerate set given once. Stability away from Γ wasn't calculated.", "The remaining notes are on the crystal's structure and ground state.", "The gap in r²SCAN+U may be too narrow, but a U on Mo or W can also open a gap in a crystal that is really a metal.", "r²SCAN+U can choose the wrong magnetic order, or give one to a crystal that really has none.", "A U can give moments to a compound with one d electron that really has none, as it does the metal SrVO₃, and VO₂, whose ions really pair."], "caution": "Some of these results are doubtful; see the notes after them.", "values": {"static_permittivity": 20.1, "electronic_permittivity": 5.39, "ionic_permittivity": 14.7, "refractive_index": 2.32, "principal_refractive_indices": [2.243, 2.278, 2.437], "birefringence": 0.194, "reflectance_below_the_gap": 0.158, "electronic_polarisability_Å3_per_formula_unit": 10.2, "static_permittivity_tensor": [[23.8, 0, -1.6], [0, 17.1, 0], [-1.6, 0, 19.4]], "electronic_permittivity_tensor": [[5.53, 0, -0.45], [0, 5.19, 0], [-0.45, 0, 5.45]], "born_charges_e": [{"site": "Y", "mean": 4.36, "tensor": [[4.68, 0, -0.04], [0, 3.97, 0], [0.53, 0, 4.42]]}, {"site": "Mo", "mean": 5.62, "tensor": [[5.51, 0, -0.89], [0, 5.57, 0], [-1.22, 0, 5.77]]}, {"site": "O1", "mean": -2.47, "tensor": [[-3.3, 1.13, 0.46], [1.18, -2.61, -0.65], [0.36, -0.51, -1.51]]}, {"site": "O2", "mean": -2.51, "tensor": [[-1.8, 0.31, 0.01], [0.19, -2.16, -0.7], [-0.02, -0.67, -3.58]]}], "infrared_active_frequencies_cm-1": [173, 184, 206, 213, 243, 251, 284, 334, 388, 439, 494, 533, 608, 646, 759], "permittivity_that_each_adds": [2.44, 0.16, 3.31, 0.58, 0.75, 2.21, 0.36, 1.3, 0.36, 0.69, 0.07, 1.17, 0.42, 0.84, 0.05], "other_optical_frequencies_cm-1": [139, 151, 160, 208, 219, 235, 239, 305, 309, 352, 371, 389, 433, 446, 615, 631, 702, 792], "highest_polar_longitudinal_frequency_cm-1": 819}, "structure": {"cell": {"a": 6.959, "b": 10.999, "c": 5.062, "beta": 131}, "sites": [["Y", "4e", 0, 0.1317, 0.25], ["Mo", "4e", 0, 0.6005, 0.25], ["O", "8f", 0.1472, 0.2936, 0.6431], ["O", "8f", 0.2421, 0.4663, 0.2065]], "relaxed_in": "r²SCAN+U (U = 2.7 eV on Mo)", "starting_structure": "a calculated one from the Alexandria database"}, "ground_state": {"method": "r²SCAN+U", "program": "dft", "energy_above_hull_meV_per_atom": 0, "magnetic_order": "antiferromagnetic"}, "notes_on_the_results": {"notes": ["Perturbation theory here doesn't take r²SCAN+U with spin, so the crystal was relaxed again in PBEsol+U, with a U of 4.38 eV on Mo. These results are for that crystal, and the structure that is given is the one from which it began. The new cell is 1.7% smaller, and its gap on the k-mesh is 1.11 eV.", "Of the 14.7 that the ions add to the mean permittivity, 3.31 comes from the vibration at 206 cm⁻¹ (kinetic energy 49% O and 47% Y), 2.44 from that at 173 cm⁻¹ (78% O and 16% Y) and 2.21 from that at 251 cm⁻¹ (86% O). The polar vibrations' mean frequency, weighted by what each adds and taken over inverse squares, is 240 cm⁻¹.", "The lowest optical vibration's kinetic energy is 50% Y and 44% Mo, and the highest one's 96% O.", "With so narrow a gap the electronic permittivity can be far off.", "The structure's symmetry forbids piezoelectricity.", "The remaining notes are on the crystal's structure and ground state.", "A U works against bonds between atoms of Mo or W, and favours moments in their place: in our tests with r²SCAN, it removed the pairs of MoO₂'s measured structure, and took the real La₂Mo₂O₇ from 9 to 67 meV per atom above the hull. Here such atoms have moments and lie near enough to bond, so those moments, the structure and any gap may be false, and the crystal may seem more stable than it is."]}, "run_times": {"this_property": ["PBEsol+U single point, 3 runs (24 atoms, spin-polarised): from 7 s (40 k-points) to 40 s (160 k-points) on 16 vCPUs, summing to 60 s.", "PBEsol+U single point, 2 runs (24 atoms, 24 k-points, spin-polarised, light settings): 10 s each on 4 vCPUs (AMD EPYC).", "PBEsol+U search for the lowest filling of the orbitals, 2 runs (24 atoms, 12 k-points, spin-polarised, light settings): 6 to 33 s each on 4 vCPUs (AMD EPYC).", "PBEsol+U relaxation (24 atoms, 40 k-points, spin-polarised, 9 steps): 42 s on 16 vCPUs (AMD EPYC).", "PBEsol+U single point with band energies, 3 runs (24 atoms, 160 k-points, spin-polarised): from 27 s (bands at 46 k-points) to 95 s (bands at 143 k-points) on 16 vCPUs, summing to 2.6 min.", "PBEsol+U DFPT Γ-point phonons, permittivity and Born charges with their ground state (24 atoms, 90 k-points, 144-point k-mesh for the field's response in a reduced basis, spin-polarised): 87 min on 16 vCPUs (Intel Xeon).", "Together these used 24 vCPU-hours."]}}